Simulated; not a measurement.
{"formula": "CsTa3O6(SeO3)2", "space_group": "P-3m1", "property": "the gap and the moments in a hybrid functional", "method": {"name": "a hybrid functional, starting from the crystal as relaxed in r²SCAN", "program": "dft", "settings": {"hybrid": "B3LYP"}, "run_in": "B3LYP", "as_run": ["The DFT code calculated the crystal as relaxed in r²SCAN, with no atom moved, in B3LYP, which has 20% exact exchange at every range, with parameters fitted to molecules."], "in_general": "Bands and any moments are made self-consistent in the hybrid from the ground state's magnetic order, with atoms held and without spin–orbit coupling. The less a crystal screens, the more exact exchange it needs. In our tests against 125 nonmagnetic solids' measured gaps, HSE06 was mostly nearer where PBE0 gave under 5 eV, which averaged 0.5 too wide. PBE0 was nearer above. Beyond 6.5 eV both fell short. The DFT code gives the levels and the moments, and our own scripts find the band edges among them."}, "notes": ["The DFT code calculated the crystal as relaxed in r²SCAN, with no atom moved, in B3LYP, which has 20% exact exchange at every range, with parameters fitted to molecules."], "structure": {"cell": {"a": 5.549, "c": 10.662}, "sites": [["Cs", "1a", 0, 0, 0], ["Ta", "1b", 0, 0, 0.5], ["Ta", "2d", "1/3", "2/3", 0.3016], ["Se", "2d", "1/3", "2/3", 0.7501], ["O", "6i", 0.1658, 0.8342, 0.3918], ["O", "6i", 0.4925, 0.5075, 0.8233]], "relaxed_in": "r²SCAN", "starting_structure": "a measured one from the Crystallography Open Database"}, "values": {"band_gap_by_B3LYP_in_eV": 4.51}, "notes_on_the_results": {"notes": ["Band gap (B3LYP): 4.51 eV, direct, at Γ. r²SCAN's own gap is 3.16 eV, and direct."]}, "run_times": {"this_calculation": ["B3LYP single point with band energies (18 atoms, 36 k-points, bands at 4 k-points): 30 s on 16 vCPUs (AMD EPYC)."]}}